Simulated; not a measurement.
{"formula": "CaY2Ag3", "space_group": "P-3m1", "property": "optical response and colour of a metal", "method": {"name": "r²SCAN", "program": "dft", "known_error": "In our tests on 21 metals, its reflectance near 633 nm missed the measured one by 4 percentage points in the median, but by 19 to 28 in copper, TiN and AuAl₂, and in an earlier test by 38 in VN."}, "notes": ["The spectrum is that of independent particles, without local fields or spin–orbit coupling. The free electrons' damping isn't calculated, but taken as 0.1 eV. The transitions between bands are smeared by 0.1 eV, and their lifetimes, which would smooth peaks and dips, are left out.", "A reflectance is a flat surface's at normal incidence, and the colour is that of its mirror reflection in daylight. They and ε are means over polarisations. The film is free-standing and has that mean ε, and the sunlight is AM1.5G. The sphere is far smaller than the wavelength, and a value for a range is a mean over photon energy. The dip is the lowest clear local minimum from 390 to 750 nm, and its place is only rough.", "r²SCAN puts the filled d bands of Ag too high, so any transitions from them begin too low, in a true metal by some tenths of an eV.", "The lowest plasmon is taken as the first energy at which ε₁ rises through zero with an ε₂ under 2, or under 5 if that zero is sharp. The strongest peak of energy loss can lie far higher. Over 8 eV ε₁ often grazes zero, so the plasmon can be many eV wide, and another zero could have counted. Its energy hasn't been tested against measurement."], "caution": "The crystal's structure or ground state is in some doubt; see the notes after the results.", "structure": {"cell": {"a": 5.14, "c": 12.623}, "sites": [["Ca", "2d", "1/3", "2/3", 0.1675], ["Y", "1a", 0, 0, 0], ["Y", "1b", 0, 0, 0.5], ["Y", "2d", "1/3", "2/3", 0.668], ["Ag", "2c", 0, 0, 0.2536], ["Ag", "2d", "1/3", "2/3", 0.4237], ["Ag", "2d", "1/3", "2/3", 0.9191]], "relaxed_in": "r²SCAN", "starting_structure": "a calculated one from the Alexandria database"}, "values": {"unscreened_plasma_energy_of_free_electrons_eV": 4.17, "least_unscreened_plasma_energy_over_polarisations_eV": 3.77, "polarisation_of_plasmon_and_onset": "across c", "lowest_plasmon_eV": 11.2, "interband_onset_eV": null, "reflectance_percent": {"450 nm": 38, "550 nm": 42, "633 nm": 48, "650 nm": 56}, "permittivity_at_633_nm": {"ε1": -2.8, "ε2": 4.2}, "dip_in_reflectance": {"wavelength_nm": 600, "reflectance_percent": 36}, "interband_ε2": {"0.5 eV": 76, "0.75 eV": 33, "1 eV": 13, "1.25 eV": 7.5, "1.5 eV": 5.2, "2 eV": 4.3, "3 eV": 4.9, "5 eV": 4.7}, "plasmonic_quality_−ε1/ε2_at_633_nm": 0.66, "colour_CIELAB": {"L*": 71, "a*": -4, "b*": 4, "C*": 6}, "sunlight_absorbed_by_an_opaque_piece_percent": 35, "daylight_through_a_10_nm_film_percent": 51, "width_of_hyperbolic_range_eV": 0.0, "absorption_of_a_small_sphere_in_water_um2_per_um3": {"400 to 700 nm": 40, "700 to 1350 nm": 6.5}, "mean_interband_ε2_from_800_to_2500_nm": 22}, "ground_state": {"method": "r²SCAN", "program": "dft", "energy_above_hull_meV_per_atom": 17, "magnetic_order": "none"}, "notes_on_the_results": {"notes": ["The free electrons' plasma energy is 4.17 eV (4.4 across c and 3.8 along c). The plasmon is given for light polarised across c, where the crystal conducts best. That polarisation's ε₁ first rises through zero at 3.14 eV, but with an ε₂ of 4.7 that is too damped to count as a plasmon. With such a loss a zero counts only if its width is under a fifth of its energy, and this one's width is 2.10 eV. The lowest zero that is sharp, or has little loss, is the plasmon at 11.20 eV.", "Up to 8 eV, the mean ε₂ of the transitions between bands has local peaks of 8.2 at 2.3 eV, 7.7 at 4.4 eV and 5.3 at 6.0 eV. For light polarised across c, the ε₂ of the transitions between bands is already over 1 at 0.3 eV, the lowest energy that is looked at, so no onset is given. A clear window, in which it stays under 1 just above the plasmon, is looked for only where the plasmon lies under 5 eV.", "At 633 nm, depending on the polarisation, it reflects 47% across c and 50% along c, a contrast of 3 points.", "Between 0.5 and 5 eV, a small sphere of it in water absorbs with its most prominent peak at 1.92 eV, where its cross-section for each volume is 52 μm² per μm³ and ε is −3.9 + 3.8i for the polarisation that absorbs most. By 5 eV that cross-section has risen further, to 88. The sphere's plasmon needs ε₁ near −3.5 and a small ε₂.", "From 4.43 eV to 4.60 eV, ε₁ is negative for one polarisation and positive for another, and that is the widest of several such stretches. But to count as hyperbolic it has to be larger in size than ε₂ in both, and no such range is 0.05 eV wide. Within that stretch it comes nearest at 4.53 eV, where ε is 0.28 + 7.2i across c and −0.30 + 7.3i along c.", "The remaining notes are on the crystal's structure and ground state.", "Another structure of this formula, one from Alexandria in space group P4/mmm, lies 6 meV per atom below the crystal."]}, "run_times": {"this_property": ["r²SCAN single point with independent-particle optics (12 atoms, 243 k-points, 201 bands, k·p interpolation between the k-points): 4.2 min on 4 vCPUs (Intel Xeon)."]}}